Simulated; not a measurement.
{"formula": "Ag2BeGeS4", "space_group": "I-4", "property": "Seebeck coefficient against doping and temperature", "of": {"carriers": "electrons"}, "method": {"name": "Boltzmann equation at a constant relaxation time, on HSE06's bands with spin–orbit coupling, as our own script fitted them to its levels and r²SCAN's", "program": "The DFT code and BoltzTraP2 26.3.1"}, "notes": ["BoltzTraP2 interpolated the bands from 295 k-points that symmetry leaves distinct, and misses further points near the edges by about 1 meV.", "Each mass is that of one parabolic band with as many electrons and the same conductivity or Seebeck coefficient.", "The values without an axis are for grains of all orientations side by side.", "While one sign of carrier conducts, the coefficient depends on how the relaxation time changes with energy, and not on its length. The second set of values has scattering in proportion to the density of states, which in doped crystals missed measurements by more, nearly always falling short, and sometimes had the wrong sign.", "Doping only moves the Fermi level in the static crystal's bands, which is crude at 10²¹ per cm³. Phonon drag and polarons are left out, and whether the crystal can be so doped or so heated isn't calculated.", "The remaining notes are on the crystal's structure and ground state.", "r²SCAN puts Cu's and Ag's filled d levels too high, so such a compound's gap is typically 0.6 to 1.1 eV too narrow, and can close."], "caution": "Some of these results are doubtful; see the notes after them.", "structure": {"cell": {"a": 5.67, "c": 9.837}, "sites": [["Ag", "2a", 0, 0, 0], ["Ag", "2c", 0, 0.5, 0.25], ["Be", "2b", 0, 0, 0.5], ["Ge", "2d", 0, 0.5, 0.75], ["S", "8g", 0.194, 0.2426, 0.6193]], "relaxed_in": "r²SCAN", "starting_structure": "a calculated one, made by putting other elements into a structure from the Materials Project or the Crystallography Open Database and relaxing it with the learned potential PET-OMat"}, "values": {"net_doping_per_cm3": [1e+18, 1e+19, 1e+20, 1e+21], "seebeck_coefficient_microvolt_per_K": {"300 K": [-313, -136, -56, -29], "600 K": [-416, -229, -116, -59], "900 K": [-508, -318, -174, -84]}, "seebeck_coefficient_with_scattering_by_density_of_states_microvolt_per_K": {"300 K": [-261, -94, 25, 19], "600 K": [-347, -159, -5, 32], "900 K": [-408, -215, -45, 41]}, "seebeck_coefficient_by_axis_microvolt_per_K": {"a": {"300 K": [-313, -136, -58, -35], "600 K": [-418, -231, -121, -67], "900 K": [-514, -324, -182, -93]}, "c": {"300 K": [-312, -135, -52, -13], "600 K": [-413, -225, -106, -33], "900 K": [-497, -305, -156, -57]}}, "conductivity_over_relaxation_time_1e18_per_ohm_m_s": {"300 K": [0.11, 1.1, 8.1, 39], "600 K": [0.099, 0.95, 7.3, 35], "900 K": [0.079, 0.76, 6.1, 31]}, "conductivity_over_relaxation_time_by_axis_1e18_per_ohm_m_s": {"a": {"300 K": [0.11, 1.1, 8.3, 43], "600 K": [0.099, 0.96, 7.5, 40], "900 K": [0.08, 0.78, 6.3, 35]}, "c": {"300 K": [0.11, 1.1, 7.9, 29], "600 K": [0.097, 0.94, 6.9, 26], "900 K": [0.075, 0.72, 5.5, 22]}}, "fermi_level_above_the_conduction_band_bottom_eV": {"300 K": [-0.03, 0.06, 0.26, 0.5], "600 K": [-0.12, 0.02, 0.22, 0.47], "900 K": [-0.24, -0.06, 0.16, 0.44]}, "conductivity_mass_in_electron_masses": {"300 K": [0.26, 0.27, 0.35, 0.73], "600 K": [0.29, 0.3, 0.39, 0.8], "900 K": [0.36, 0.37, 0.47, 0.91]}, "seebeck_mass_in_electron_masses": {"300 K": [0.24, 0.25, 0.41, 0.97], "600 K": [0.27, 0.29, 0.47, 1.0], "900 K": [0.37, 0.39, 0.55, 0.98]}, "highest_power_factor_over_relaxation_time_1e10_W_per_m_K2_s": {"300 K": 5.0, "600 K": 15, "900 K": 25}, "doping_at_that_power_factor_per_cm3": {"300 K": 3e+20, "600 K": 4e+20, "900 K": 5e+20}, "seebeck_coefficient_at_that_power_factor_microvolt_per_K": {"300 K": -52, "600 K": -86, "900 K": -115}, "with_a_coefficient_of_at_least_100_microvolt_per_K": {"highest_power_factor_over_relaxation_time_1e10_W_per_m_K2_s": {"300 K": 2.0, "600 K": 14}, "doping_at_that_power_factor_per_cm3": {"300 K": 1e+19, "600 K": 2e+20}, "seebeck_coefficient_at_that_power_factor_microvolt_per_K": {"300 K": -133, "600 K": -101}}, "gap_of_these_bands_eV": 2.66}, "ground_state": {"method": "r²SCAN", "program": "dft", "energy_above_hull_meV_per_atom": 0, "magnetic_order": "none"}, "notes_on_the_results": {"notes": ["The bands are r²SCAN's, corrected by a fit to HSE06's own levels at 54 k-points. Near the edges the fit misses a point that is left out of it by about 1 meV, on average.", "The bands have a gap of 2.66 eV, against a gap of 1.95 eV in r²SCAN with spin–orbit coupling.", "Within 0.3 eV of their bottom, the conduction bands have minima at Γ (one valley) and at the zone-boundary point k = (0.5, 0.5, 0) (2 valleys, 0.27 eV higher). Here k is in the reciprocal axes of the conventional cell. Valleys with a barrier of under 15 meV between them count as one.", "The highest power factor is sought among the dopings of 10¹⁷ to 10²¹ per cm³ that give the coefficient the carriers' own sign, and leave the Fermi level within 0.5 eV of the gap. At 300 and 600 K its coefficient is under 100 μV/K in size, so the carriers' own conduction of heat would leave a poor thermoelectric."], "on_the_method": {"known_error": "In our only tests with gaps over 1 eV in r²SCAN, on three oxides and TiCoSb, whose gaps reach 2.2 eV, it fell short of all 14 measured coefficients, typically by a third."}}, "run_times": {"this_property": ["r²SCAN+SOC single point with band energies, 4 runs (8 atoms, 4×4×4 k-mesh): from 13 s (bands at 39 k-points) to 22 s (bands at 98 k-points) on 16 vCPUs (AMD EPYC), summing to 74 s.", "r²SCAN+SOC single point with band energies, 2 runs (8 atoms, 4×4×4 k-mesh): 17 s (bands at 7 k-points) and 21 s (bands at 6 k-points) on 4 vCPUs (AMD EPYC).", "Gaussian-process model of a hybrid's correction to the bands, 3 runs: 2 s each on 4 vCPUs (AMD EPYC), summing to 6 s.", "HSE06+SOC single point with band energies, 2 runs (8 atoms, 3×3×3 k-mesh, light settings): 1.9 min (bands at 20 k-points) and 2.8 min (bands at 28 k-points) on 16 vCPUs (AMD EPYC).", "BoltzTraP2, band interpolation and Boltzmann transport (8 atoms, 12 bands, 295 irreducible k-points): 6 s on 4 vCPUs (AMD EPYC).", "BoltzTraP2, band interpolation and search for valleys (8 atoms, 12 bands, 295 irreducible k-points): 3 s on 4 vCPUs (AMD EPYC).", "Together these used 97 vCPU-minutes."]}}